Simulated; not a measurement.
{"formula": "Cr2RuIr9", "space_group": "P4/mmm", "property": "Mössbauer parameters", "of": {"nucleus": "193Ir"}, "method": {"name": "r²SCAN", "program": "dft", "known_error": "These runs use the DFT code's usual PAW data, as the ground state did."}, "notes": ["The hyperfine field rests on the calculated magnetic order, leaves out its orbital and dipolar parts, which can be as large, and isn't given as a value. It has hardly been tested at this nucleus, and may be several times off.", "Spin–orbit coupling is left out, which can move the gradients at and beside Ir. In our tests it moved some heavy elements' by next to nothing, and Bi's in Bi₂Se₃ by over half.", "The gradients are those of the magnetic state, whose order, uneven filling of the orbitals or slight distortion can give a site a gradient or an asymmetry that the structure's symmetry forbids.", "The remaining notes are on the crystal's structure and ground state.", "r²SCAN puts the magnetic metals Cr, Fe and Co too low in energy beside many of their compounds, so one that has been made can seem unstable, most of all where that element is among its competing phases.", "r²SCAN can give a metal moments that are too large, or that the real one lacks, and can choose the wrong order."], "caution": "Some of these results are doubtful; see the notes after them.", "values": {"sites": {"Ir1": {"isomer_shift_mm_per_s": 0.5, "quadrupole_splitting_mm_per_s": 0.19, "Vzz_1e21_V_per_m2": 1.23, "asymmetry": 0, "Vzz_axis": "along c", "contact_hyperfine_field_T": null}, "Ir2": {"isomer_shift_mm_per_s": 0.67, "quadrupole_splitting_mm_per_s": -0.65, "Vzz_1e21_V_per_m2": -4.18, "asymmetry": 0.12, "Vzz_axis": "at right angles to c", "contact_hyperfine_field_T": null}, "Ir3": {"isomer_shift_mm_per_s": 0.58, "quadrupole_splitting_mm_per_s": -0.8, "Vzz_1e21_V_per_m2": -5.17, "asymmetry": 0, "Vzz_axis": "along c", "contact_hyperfine_field_T": null}, "Ir4": {"isomer_shift_mm_per_s": 0.51, "quadrupole_splitting_mm_per_s": -0.39, "Vzz_1e21_V_per_m2": -2.49, "asymmetry": 0.18, "Vzz_axis": "at right angles to c", "contact_hyperfine_field_T": null}}, "mean_isomer_shift_mm_per_s": 0.56}, "structure": {"cell": {"a": 3.813, "c": 11.469}, "sites": [["Cr", "2g", 0, 0, 0.337], ["Ru", "1a", 0, 0, 0], ["Ir", "1c", 0.5, 0.5, 0], ["Ir", "2e", 0, 0.5, 0.5], ["Ir", "2h", 0.5, 0.5, 0.3333], ["Ir", "4i", 0, 0.5, 0.1665]], "relaxed_in": "r²SCAN", "starting_structure": "a calculated one from the Alexandria database"}, "ground_state": {"method": "r²SCAN", "program": "dft", "energy_above_hull_meV_per_atom": 5, "magnetic_order": "antiferromagnetic"}, "notes_on_the_results": {"notes": ["The parameters are for atoms at rest. Velocities are for the γ ray of 73 keV. The splitting has the sign of eQVzz, for the ground level's tabulated quadrupole moment Q of +751 mb (Stone, IAEA, INDC(NDS)-0833, 2021). A site's number counts its element's sites in the structure's order.", "At Ir1, a coarser mesh of k-points changes the quadrupole splitting by 0.03 mm/s.", "At Ir1 the calculation gives a contact hyperfine field of zero.", "At Ir2, a coarser mesh of k-points changes the quadrupole splitting by 0.05 mm/s.", "At Ir2 the calculation gives a contact hyperfine field of size 51.4 T.", "At Ir3 the calculation gives a contact hyperfine field of size 45.6 T.", "At Ir4, a coarser mesh of k-points changes the quadrupole splitting by 0.05 mm/s.", "At Ir4 the calculation gives a contact hyperfine field of size 27.9 T.", "By Löwdin's projections in the DFT code, Ir2's d orbitals hold 7.87 electrons, and dxy + dx²−y² − (dxz + dyz)/2 − dz² is +0.06, with z along the axis of Vzz; Ir3's d orbitals hold 7.88 electrons, and dxy + dx²−y² − (dxz + dyz)/2 − dz² is +0.06, with z along the axis of Vzz; Ir4's d orbitals hold 7.86 electrons, and dxy + dx²−y² − (dxz + dyz)/2 − dz² is +0.04, with z along the axis of Vzz. These counts move charge from anions to cations, so they compare only between sites with like neighbours, and to about 0.03 electron. A positive imbalance makes Vzz more positive, but uneven p orbitals, which aren't counted, often outweigh it.", "The isomer shift is against Ir metal, from the density at the nucleus by a straight line that is fitted to the measured shifts of 7 sites. So few sites make the known error itself unsure, and five of them are complex ions, which we calculated in salts of our own choice."]}, "run_times": {"this_property": ["r²SCAN single point with electric field gradients (24 atoms, 576 k-points, spin-polarised): 4.7 min on 16 vCPUs (Intel Xeon).", "r²SCAN single point with electric field gradients on a coarser k-mesh as a check (24 atoms, 324 k-points, spin-polarised): 2.8 min on 16 vCPUs (Intel Xeon).", "r²SCAN single point (24 atoms, 324 k-points, spin-polarised): 81 s on 16 vCPUs (AMD EPYC).", "Together these used 2.4 vCPU-hours."]}}